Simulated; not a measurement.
{"formula": "Li2PbTa2O7", "space_group": "I4/mmm", "property": "band gap under pressure", "method": {"name": "r²SCAN, from cells of slightly less and more volume with the shape and atoms relaxed, at 0 K", "program": "dft", "known_error": "In our tests of r²SCAN on nine mostly stiff crystals without moments, the gap's dE/d ln V was on average 1.0 eV from the measured one and its dE/dP 7 meV per GPa, though a soft crystal's error per GPa can be many times that."}, "notes": ["The slopes leave out spin–orbit coupling, which can change them.", "The remaining notes are on the crystal's structure and ground state.", "The gap in r²SCAN is typically 20 to 30% too narrow, by our tests."], "caution": "Some of these results are doubtful; see the notes after them.", "values": {"gap_slope_with_pressure_meV_per_GPa": 17.2, "gap_slope_with_log_volume_eV": -1.64, "least_direct_gap_slope_with_log_volume_eV": 0.31, "hydrostatic_bulk_modulus_GPa": 95.2}, "structure": {"cell": {"a": 3.962, "c": 18.166}, "sites": [["Li", "4d", 0, 0.5, 0.25], ["Pb", "2a", 0, 0, 0], ["Ta", "4e", 0, 0, 0.3831], ["O", "2b", 0, 0, 0.5], ["O", "4e", 0, 0, 0.2804], ["O", "8g", 0, 0.5, 0.1079]], "relaxed_in": "r²SCAN", "starting_structure": "a calculated one, made by putting other elements into a structure from the Materials Project or the Crystallography Open Database and relaxing it with the learned potential PET-OMat"}, "ground_state": {"method": "r²SCAN", "program": "dft", "energy_above_hull_meV_per_atom": 25, "band_gap_eV": 2.68, "band_gap_with_spin_orbit_eV": 2.65, "magnetic_order": "none"}, "notes_on_the_results": {"notes": ["With 2% less and more volume (steps of 0.02 in ln V), and the shape and atoms relaxed, the pressure changes by +1.94 and −1.87 GPa, which is a bulk modulus of 95.2 GPa. Each 1% of volume changes a by 0.08% and c by 0.84%.", "The r²SCAN gap changes by +31 meV when squeezed and by −34 meV when stretched, so dE/d ln V is −1.64 eV and dE/dP is 17.2 meV per GPa.", "The least direct gap changes by −7 meV when squeezed and by +5 meV when stretched, so its dE/d ln V is 0.31 eV and its dE/dP is −3.3 meV per GPa.", "A slope of under 1 eV in the volume is within the method's error, so even its sign is unsure."]}, "run_times": {"this_property": ["r²SCAN relaxation in a fixed cell, 5 runs (12 atoms, 256 k-points): from 8 s to 15 s (both of those: 5 steps) on 16 vCPUs (Intel Xeon), summing to 59 s.", "r²SCAN single point with band energies, 3 runs (12 atoms, 64 k-points, bands at 29 k-points): 8 s each on 4 vCPUs (Intel Xeon), summing to 24 s.", "Together these used 17 vCPU-minutes."]}}